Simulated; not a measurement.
{"formula": "Pb3ZrTi2O9", "space_group": "Pmm2", "property": "Seebeck coefficient against doping and temperature", "of": {"carriers": "holes"}, "method": {"name": "Boltzmann equation at a constant relaxation time, on r²SCAN's bands with spin–orbit coupling", "program": "The DFT code and BoltzTraP2 26.3.1", "known_error": "In our only tests with gaps over 1 eV in r²SCAN, on three oxides and TiCoSb, whose gaps reach 2.2 eV, it fell short of all 14 measured coefficients, typically by a third. Our checks add no k-points between the lines that a note describes, so a value can occasionally be off by several times what they show, above all where many bands cross near an edge, as in a supercell."}, "notes": ["Each mass is that of one parabolic band with as many holes and the same conductivity or Seebeck coefficient.", "The values without an axis are for grains of all orientations side by side.", "While one sign of carrier conducts, the coefficient depends on how the relaxation time changes with energy, and not on its length. The second set of values has scattering in proportion to the density of states, which in doped crystals missed measurements by more, nearly always falling short, and sometimes had the wrong sign.", "The highest power factor is sought among the dopings of 10¹⁷ to 10²¹ per cm³ that give the coefficient the carriers' own sign, and leave the Fermi level within 0.5 eV of the gap.", "Doping only moves the Fermi level in the static crystal's bands, which is crude at 10²¹ per cm³. Phonon drag and polarons are left out, and whether the crystal can be so doped or so heated isn't calculated.", "The remaining notes are on the crystal's structure and ground state.", "The gap in r²SCAN is typically 20 to 30% too narrow, by our tests."], "structure": {"cell": {"a": 3.965, "b": 11.792, "c": 4.367}, "sites": [["Pb", "1a", 0, 0, 0], ["Pb", "2g", 0, 0.3251, 0.0011], ["Zr", "1d", 0.5, 0.5, 0.5586], ["Ti", "2h", 0.5, 0.1622, 0.5511], ["O", "1b", 0, 0.5, 0.6613], ["O", "1c", 0.5, 0, 0.6529], ["O", "1d", 0.5, 0.5, 0.1114], ["O", "2g", 0, 0.1625, 0.6438], ["O", "2h", 0.5, 0.163, 0.1517], ["O", "2h", 0.5, 0.3231, 0.6486]], "relaxed_in": "r²SCAN", "starting_structure": "a calculated one from the Materials Project"}, "values": {"net_doping_per_cm3": [1e+18, 1e+19, 1e+20, 1e+21], "seebeck_coefficient_microvolt_per_K": {"300 K": [493, 298, 125, 30], "600 K": [586, 389, 200, 62], "900 K": [641, 443, 250, 92]}, "seebeck_coefficient_with_scattering_by_density_of_states_microvolt_per_K": {"300 K": [432, 241, 86, 7], "600 K": [528, 332, 149, 20], "900 K": [581, 383, 192, 35]}, "seebeck_coefficient_by_axis_microvolt_per_K": {"a": {"300 K": [504, 308, 129, 33], "600 K": [592, 394, 204, 67], "900 K": [646, 448, 255, 98]}, "b": {"300 K": [486, 292, 122, 26], "600 K": [581, 384, 196, 54], "900 K": [634, 436, 243, 80]}, "c": {"300 K": [488, 294, 124, 34], "600 K": [585, 388, 201, 67], "900 K": [643, 446, 253, 100]}}, "conductivity_over_relaxation_time_1e18_per_ohm_m_s": {"300 K": [0.045, 0.45, 4.5, 36], "600 K": [0.043, 0.43, 4.2, 34], "900 K": [0.04, 0.4, 3.9, 32]}, "conductivity_over_relaxation_time_by_axis_1e18_per_ohm_m_s": {"a": {"300 K": [0.051, 0.52, 5.4, 45], "600 K": [0.052, 0.52, 5.2, 44], "900 K": [0.049, 0.49, 4.9, 41]}, "b": {"300 K": [0.061, 0.61, 5.7, 43], "600 K": [0.056, 0.55, 5.4, 41], "900 K": [0.05, 0.5, 4.9, 37]}, "c": {"300 K": [0.024, 0.24, 2.3, 19], "600 K": [0.023, 0.23, 2.2, 18], "900 K": [0.021, 0.21, 2.1, 17]}}, "fermi_level_below_the_valence_band_top_eV": {"300 K": [-0.08, -0.02, 0.07, 0.32], "600 K": [-0.22, -0.1, 0.04, 0.31], "900 K": [-0.38, -0.2, -0.01, 0.28]}, "conductivity_mass_in_electron_masses": {"300 K": [0.62, 0.62, 0.63, 0.79], "600 K": [0.65, 0.65, 0.66, 0.82], "900 K": [0.7, 0.7, 0.72, 0.89]}, "seebeck_mass_in_electron_masses": {"300 K": [1.0, 1.0, 1.0, 1.0], "600 K": [1.0, 1.0, 1.0, 1.0], "900 K": [1.0, 1.0, 1.1, 1.1]}, "highest_power_factor_over_relaxation_time_1e10_W_per_m_K2_s": {"300 K": 7.0, "600 K": 19, "900 K": 31}, "doping_at_that_power_factor_per_cm3": {"300 K": 9e+19, "600 K": 2e+20, "900 K": 4e+20}, "seebeck_coefficient_at_that_power_factor_microvolt_per_K": {"300 K": 132, "600 K": 140, "900 K": 149}, "gap_of_these_bands_eV": 2.44}, "ground_state": {"method": "r²SCAN", "program": "dft", "energy_above_hull_meV_per_atom": 23, "magnetic_order": "none"}, "notes_on_the_results": {"notes": ["The bands have a gap of 2.44 eV, against a gap of 2.46 eV without spin–orbit coupling.", "Within 0.3 eV of their top, the valence bands have maxima at the zone-boundary point k = (0, 0.5, 0) (one valley) and at the zone-boundary point k = (0.5, 0, 0) (one valley, 0.02 eV lower). Here k is in the reciprocal axes of the conventional cell. Valleys with a barrier of under 15 meV between them count as one. Where two bands cross, the interpolation can make the crossing look like a valley.", "The sums count the calculated bands' states within 1.2 eV of the band edges, with BoltzTraP2's limit on the Fermi function's argument (fd._FD_XMAX) set to 60. For the second set, our script finds the mean squared velocity at each energy in bins of 0.005 meV, on up to eight randomly shifted k-meshes.", "BoltzTraP2 interpolated the bands from 1,197 k-points that symmetry leaves distinct, and misses further points near the edges by about 1 meV. The crystal's lattice planes lie up to 11.8 Å apart, so each k-point near a band edge was put on a line of 16 across the zone, at right angles to those planes. As a check, the sums were repeated with lines of half as many, and with a Fourier series that is smoother from one line to the next, each time with other random shifts. That changes the given tables of Seebeck coefficients and conductivities by 2% or less, with a coefficient's size taken as at least 86 μV/K and at most 500."]}, "run_times": {"this_property": ["r²SCAN+SOC single point with band energies, 7 runs (15 atoms, 50 k-points): from 34 s (bands at 48 k-points) to 5.4 min (bands at 235 k-points) on 16 vCPUs, summing to 18 min.", "BoltzTraP2, band interpolation and Boltzmann transport, 3 runs (15 atoms, 28 bands): from 32 s (635 irreducible k-points) to 55 s (1,197 irreducible k-points) on 4 vCPUs (AMD EPYC), summing to 2.3 min.", "BoltzTraP2, band interpolation and search for valleys (15 atoms, 28 bands, 265 irreducible k-points): 3 s on 4 vCPUs (AMD EPYC).", "Together these used 4.9 vCPU-hours."]}}